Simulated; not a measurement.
{"formula": "ScVCu4Al2", "space_group": "P4/mmm", "property": "magnetic ordering temperature, exchange couplings and magnons", "method": {"name": "r²SCAN linear response, with a classical Monte Carlo", "program": "The DFT code and UppASD 6.0.2"}, "notes": ["The spins are turned slightly, with all the electrons free to relax, and the energy is mapped on E = −Σ J e·e over pairs of unit vectors, so a positive J favours parallel spins.", "The Curie–Weiss temperature is much rougher than an ordering temperature, and can have the wrong sign where couplings compete.", "A coupling's neighbours are the number of such pairs that an atom of its first site has, on average.", "The remaining notes are on the crystal's structure and ground state.", "r²SCAN can give a metal moments that are too large, or that the real one lacks, and can choose the wrong order."], "caution": "Some of these results are doubtful; see the notes after them.", "structure": {"cell": {"a": 4.286, "c": 6.006}, "sites": [["Sc", "1a", 0, 0, 0], ["V", "1d", 0.5, 0.5, 0.5], ["Cu", "4i", 0, 0.5, 0.2609], ["Al", "1b", 0, 0, 0.5], ["Al", "1c", 0.5, 0.5, 0]], "relaxed_in": "r²SCAN", "starting_structure": "a calculated one from the Open Quantum Materials Database"}, "values": {"neel_temperature_K": 306, "mean_field_temperature_K": 396, "curie_weiss_temperature_K": -385, "model_keeps_the_order": true, "magnon_bandwidth_meV": 251, "fastest_magnon_speed_km_per_s": 89, "mean_spins_with_what_they_induce_μB": {"V": 1.81}, "chief_couplings": [{"pair": "V–V", "distance_Å": 4.29, "neighbours": 2, "spins": "opposed", "J_meV": -15.4}, {"pair": "V–V", "distance_Å": 4.29, "neighbours": 2, "spins": "parallel", "J_meV": 10.5}, {"pair": "V–V", "distance_Å": 6.01, "neighbours": 2, "spins": "opposed", "J_meV": -12.6}, {"pair": "V–V", "distance_Å": 6.06, "neighbours": 4, "spins": "opposed", "J_meV": -15.3}, {"pair": "V–V", "distance_Å": 7.38, "neighbours": 4, "spins": "opposed", "J_meV": -4.4}, {"pair": "V–V", "distance_Å": 7.38, "neighbours": 4, "spins": "parallel", "J_meV": -2.0}, {"pair": "V–V", "distance_Å": 8.53, "neighbours": 8, "spins": "parallel", "J_meV": 1.5}, {"pair": "V–V", "distance_Å": 8.57, "neighbours": 2, "spins": "parallel", "J_meV": -2.7}, {"pair": "V–V", "distance_Å": 8.57, "neighbours": 2, "spins": "parallel", "J_meV": 0.0}, {"pair": "V–V", "distance_Å": 9.58, "neighbours": 4, "spins": "parallel", "J_meV": 2.9}, {"pair": "V–V", "distance_Å": 9.58, "neighbours": 4, "spins": "opposed", "J_meV": 2.2}]}, "ground_state": {"method": "r²SCAN", "program": "dft", "energy_above_hull_meV_per_atom": 70, "magnetic_order": "antiferromagnetic"}, "notes_on_the_results": {"notes": ["In this calculation it is a metal.", "All of one atom's couplings add up to: V +162 meV. In such a sum each counts as positive where it favours this order. The model fades them out between 12 and 24 Å, and each sum is of the faded ones, though the chief couplings are given whole. Pairs that the crystal's symmetry relates have different couplings in this order, which no Heisenberg model on a rigid lattice would give. One cause may be that the order strains the cell, so that the pairs' lengths differ from those listed by up to 0.03 Å. The couplings are therefore averaged for all but the magnons, and then add up to: V +102 meV. In the model, parallel spins lie 101 meV per spin above this order, with the structure held.", "In the model this order is stable against every small turn, so no spiral, canting or other order lies lower.", "Couplings that oppose this order cancel 33% of those that favour it. The Monte Carlo's figure is sensitive to errors in that share.", "The magnons are from linear spin-wave theory without anisotropy. The higher magnons would be broadened by the electrons' spin flips.", "The response is on a k-mesh of 432 points, with a smearing of 0.1 eV.", "A metal's distant couplings converge slowly. In our test on 142 metals of up to 16 atoms, by the force theorem, a k-mesh 1.5 times as fine, with the couplings faded out by 36 Å, changed the mean-field temperature by a median 1%. It changed those stiffnesses and magnon speeds that we would give as values by a median 3%, and one in ten by over 14%, and it reversed the order's stability against small turns in 9 of the metals.", "The remaining notes are on the crystal's structure and ground state.", "In its magnetic order, a distortion strains the crystal by up to 0.5%, which is averaged out in the structure that is given."]}, "run_times": {"this_property": ["r²SCAN single point (16 atoms, 80 k-points, spin-polarised, light settings): 23 s on 4 vCPUs (Intel Xeon).", "r²SCAN single point with exchange couplings (16 atoms, 432 k-points, spin-polarised): 8.2 min on 16 vCPUs (Intel Xeon).", "UppASD, classical Heisenberg Monte Carlo temperature scan with the model's ground state and spin waves (2 spins and 518 couplings per cell, supercells of some thousands of spins): 4.0 min on 2 vCPUs (AMD EPYC).", "Together these used 2.3 vCPU-hours."]}}